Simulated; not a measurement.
{"formula": "Cu3VSe4", "space_group": "P-43m", "property": "point defect", "of": {"defect": "Mo on V's site"}, "method": {"name": "r²SCAN supercell at one k-point, searched from several starting structures in PBEsol, corrected for its size, and set against HSE06's band edges", "program": "VASP 6.6.1, with our DFT code for the band edges and the permittivity, and pydefect 0.10.1 for the correction", "known_error": "Twenty donors' levels were 0.15 eV from measured ones on average, but the seven deeper than 0.1 eV were 0.4 off and the worst 1.4; formation energies were 0.5 eV off for Schottky and Frenkel pairs, nearly all in halides, and a like calculation of neutral oxygen vacancies was 0.8 eV off."}, "notes": ["Charges from +1 to −1 were calculated, in a supercell of 48 atoms whose images lie 9.7 Å apart. There, at one mean-value k-point, away from Γ, VASP relaxed eleven defect structures with PBEsol, and then, with r²SCAN, the best at each charge that the defect held. A relaxation stops, often at its first step in the second functional, once it is predicted to gain under 4 meV more in the first or 8 meV in the second, and that gain is counted. One that runs out of steps may have up to 50 meV left. The size correction (after Kumagai and Oba) uses a static permittivity of 8.1.", "The remaining notes are on the crystal's structure and ground state.", "r²SCAN puts Cu's and Ag's filled d levels too high, so such a compound's gap is typically 0.6 to 1.1 eV too narrow, and can close."], "caution": "Some of these results are doubtful; see the notes after them.", "structure": {"cell": {"a": 5.582}, "sites": [["Cu", "3c", 0, 0.5, 0.5], ["V", "1b", 0.5, 0.5, 0.5], ["Se", "4e", 0.2573, 0.2573, 0.2573]], "relaxed_in": "r²SCAN", "starting_structure": "a calculated one from the Materials Project"}, "values": {"host_band_gap_eV": 1.73, "stable_charges": [1, 0], "further_charges_may_be_stable": true, "transition_levels": [{"charges": "+1/0", "above_valence_band_eV": 1.04, "below_conduction_band_eV": 0.69}], "formation_energy_with_fermi_level_at_valence_band_top_eV": {"+1": -0.69, "0": 0.35, "-1": 2.34}, "formation_energy_with_fermi_level_in_mid_gap_eV": 0.18, "growth_for_these_energies": {"favours_the_defect": "most", "chemical_potentials_from_elements_at_0_K_eV": {"Mo": -1.71, "V": -3.12}, "in_equilibrium_with": ["solid Cu₃Se₂ from the Materials Project", "solid MoSe₂ from the Materials Project"]}, "unpaired_electrons": {"+1": 0, "0": 1}, "capture_of_a_carrier": {"charge_before": 0, "captures": "hole", "zero_phonon_line_eV": 1.04, "relaxation_energy_eV": 0.05, "mean_phonon_energy_meV": null, "huang_rhys_factor": null, "classical_barrier_to_nonradiative_capture_eV": null, "emission_peak_if_radiative_eV": 0.99, "emission_width_at_300_K_eV": 0.12}}, "ground_state": {"method": "r²SCAN", "program": "our DFT code", "energy_above_hull_meV_per_atom": 0, "magnetic_order": "none"}, "notes_on_the_results": {"notes": ["Aligned by the mean electrostatic potential, HSE06's valence-band top lies 0.46 eV below r²SCAN's, and its conduction-band bottom 0.27 eV above r²SCAN's, whose gap is 0.99 eV with the supercell's settings. Unless it is said below, a deep level stays put while those edges move, so its depth changes by that edge's shift.", "No negative state was found to be stable in the gap (though the crossing (0/−1) lies only 0.26 eV inside the conduction band).", "At a charge of +1, it has 4 Se at 2.39 Å and 6 Cu at 2.79 Å, where V had 4 Se at 2.35 Å and 6 Cu at 2.79 Å. At a charge of 0, with one unpaired electron and 49% of the atoms' spin on one Mo, it has 4 Se at 2.42 Å and 6 Cu at 2.79 to 2.82 Å, where V had 4 Se at 2.35 Å and 6 Cu at 2.79 Å.", "At a charge of 0 the defect can capture a hole from the valence-band top, which frees 1.04 eV. The atoms then move, by 0.9 amu^½ Å in mass-weighted distance, and give 0.05 eV to phonons, so the emission peaks at 0.99 eV. They relax too little within the cell for the phonons' energy to be told from noise, but by a classical estimate the band is 0.12 eV wide at half its height at 300 K. As it came, that energy is 29 meV, for a Huang–Rhys factor of 1.6, which is only for information. The two states' parabolas cross 5.2 eV up, which is the classical barrier to capture without light. Any error in HSE06's gap passes into these energies. This isn't the light of a transition within Mo's own d or f shells, which wasn't calculated. With so little relaxation the barrier can't be told from noise either. In our tests in GaN, this method's emission peaks were 0.15 to 0.9 eV too low.", "Where Mo has a partly filled d or f shell, its levels are less sure, since r²SCAN misplaces such a shell. At a charge of −1 the extra electrons spread widely from each of the search's usual starting structures that settled in PBEsol, whose conduction band lies too low. So four distorted starting structures were relaxed again at a k-point where that band lies 0.10 eV higher. None gave a settled structure with those electrons localised in the gap. A DX centre isn't ruled out.", "With the Fermi level less than 0.69 eV above the valence-band top its energy is below zero, so it would form until it had pushed the Fermi level back.", "At a charge of −1, where it isn't stable, the last carriers may be the band's own, which only so small a cell holds near the defect. Only the nearest neighbours are listed, so longer bonds may be left out."]}, "run_times": {"this_property": ["Our DFT code, r²SCAN single point (8 atoms, 54 k-points): 7 s on 4 vCPUs (AMD EPYC).", "Our DFT code, HSE06 single point with band energies (8 atoms, 5×5×5 k-mesh, bands at 4 k-points): 63 s on 16 vCPUs (AMD EPYC).", "Our DFT code, r²SCAN single point with band energies (8 atoms, 108 k-points, bands at 4 k-points): 13 s on 4 vCPUs (Intel Xeon).", "Our DFT code, r²SCAN DFPT Γ-point phonons, permittivity and Born charges with their ground state (8 atoms, 128 k-points, further k-points of its own for the field's response): 59 s on 4 vCPUs (AMD EPYC 9R45).", "pydefect, finite-size charge corrections, 17 runs: 2 to 4 s each on 4 vCPUs, summing to 44 s.", "Its runs, timed or not, include those on the perfect crystal, and any on an element, but not those behind its hull of competing phases."]}}